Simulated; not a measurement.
{"formula": "K2HfSi3O9", "space_group": "P6_3/m", "property": "effective masses", "method": {"name": "r²SCAN without spin–orbit coupling or phonons, as the bare bands' conductivity masses, averaged over each edge's carriers at 300 K", "program": "The DFT code and BoltzTraP2 26.3.1", "known_error": "We have no test on bands as narrow as its holes', whose masses depend strongly on the functional, and whose real carriers often hop as small polarons, while in our tests the electrons' masses of 12 semiconductors were 8% off HSE06's."}, "notes": ["A carrier's mass is the harmonic mean over directions.", "The distance to the next band is the least at one k-point, among the states within 0.1 eV of the edge.", "The remaining notes are on the crystal's structure and ground state.", "The gap in r²SCAN is typically 20 to 30% too narrow, by our tests."], "values": {"electron_mass_mₑ": 0.49, "electron_masses_by_direction_mₑ": {"in the ab plane": 0.5, "along c": 0.48}, "electron_density_of_states_mass_mₑ": 0.49, "effective_density_of_conduction_states_at_300_K_per_cm3": 8.5e+18, "conduction_bottom_at": "Γ", "distance_to_the_next_conduction_band_eV": 0.92, "hole_mass_mₑ": 6.2, "hole_masses_by_direction_mₑ": {"in the ab plane": 8.4, "along c": 4.0}, "hole_density_of_states_mass_mₑ": 11, "effective_density_of_valence_states_at_300_K_per_cm3": 9.2e+20, "valence_top_at": "M", "distance_to_the_next_valence_band_eV": 0.0}, "structure": {"cell": {"a": 6.914, "c": 10.197}, "sites": [["K", "4f", "1/3", "2/3", 0.0549], ["Hf", "2b", 0, 0, 0], ["Si", "6h", 0.385, 0.1246, 0.25], ["O", "6h", 0.4845, 0.3962, 0.25], ["O", "12i", 0.0168, 0.7628, 0.6161]], "relaxed_in": "r²SCAN", "starting_structure": "a calculated one from the Open Quantum Materials Database"}, "ground_state": {"method": "r²SCAN", "program": "dft", "energy_above_hull_meV_per_atom": 0, "magnetic_order": "none"}, "run_times": {"this_property": ["r²SCAN single point with band energies, 5 runs (30 atoms, 48 k-points): from 10 s (bands at 24 k-points) to 76 s (bands at 320 k-points) on 16 vCPUs, summing to 3.8 min.", "BoltzTraP2, band interpolation and Boltzmann transport (30 atoms, 7 bands, 282 irreducible k-points): 4 s on 4 vCPUs (AMD EPYC).", "Together these used 61 vCPU-minutes."]}}